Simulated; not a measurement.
{"formula": "Na2BiCl6", "space_group": "C2/m", "property": "orbital make-up of the electronic states", "method": {"name": "r²SCAN+rVV10, with Löwdin's projections of the states", "program": "our DFT code", "known_error": "In our tests on 61 crystals, our DFT code and VASP agreed within 0.05 eV on a centre and 1 point on a share nine times in ten, but another choice of orbitals often changes a share by 10 to 60% of itself, and typically moves a centre by 0.1 eV, or by 0.3 for an early metal's d and 0.7 for a metal's p."}, "notes": ["Our DFT code projects the states on free atoms' orbitals, made orthogonal by Löwdin's method, and our own script averages over energy, so counts and shares are approximate.", "A shell's centre is the mean energy of the middle 80% of its filled states, over all its element's atoms, and its marks are the means around their 10% and 90% points. Its count includes its share of the bonds, so a formally empty shell has one too.", "Energies are from the valence-band top, and states are counted down to −17 eV. A shell may have gaps between its marks, so its centre is a mean and needn't be a level. Weight in a distant band can pull a mark far out, and the centre too.", "The shares of the highest filled and the lowest empty state are means over any states that are degenerate with them. Those within 0.3 eV can differ, since a flatter band nearby can outweigh that state.", "The rest of the states lies in shells that aren't named, such as most elements' outer s, or in no orbital, as between the atoms. Most metals' empty p shells aren't projected on, so their neighbours' counts and shares take in part of that weight.", "These states are calculated without spin–orbit coupling, which would split Bi 6p.", "The remaining notes are on the crystal's structure and ground state.", "r²SCAN+rVV10 can choose the wrong magnetic order, or give one to a crystal that really has none."], "caution": "The crystal's structure or ground state is in some doubt; see the notes after the results.", "values": {"filled_shells": {"Bi 6s": {"electrons_per_atom": 1.8, "centre_eV": -9.84, "lower_mark_eV": -15.0, "upper_mark_eV": -4.0}, "Bi 6p": {"electrons_per_atom": 1.9, "centre_eV": null, "lower_mark_eV": null, "upper_mark_eV": -3.4}, "Cl 3p": {"electrons_per_atom": 5.5, "centre_eV": -1.78, "lower_mark_eV": -3.4, "upper_mark_eV": -1.0}}, "shares_within_0.3_eV_of_the_valence_band_top_percent": {"Cl 3p": 80, "Bi 6s": 19, "the rest": 1}, "shares_within_0.3_eV_of_the_conduction_band_bottom_percent": {"Cl 3p": 80, "Bi 6s": 19, "the rest": 1}, "shares_of_the_highest_filled_state_percent": {"Cl 3p": 81, "Bi 6s": 17, "the rest": 2}, "shares_of_the_lowest_empty_state_percent": {"Cl 3p": 79, "Bi 6s": 20, "the rest": 1}}, "structure": {"cell": {"a": 6.915, "b": 11.996, "c": 6.23, "beta": 112}, "sites": [["Na", "4g", 0, 0.3323, 0], ["Bi", "2a", 0, 0, 0], ["Cl", "4i", 0.2329, 0, 0.7532], ["Cl", "8j", 0.2418, 0.1568, 0.2557]], "relaxed_in": "r²SCAN+rVV10", "starting_structure": "a calculated one from the Alexandria database"}, "ground_state": {"method": "r²SCAN+rVV10", "program": "our DFT code", "energy_above_hull_meV_per_atom": 60, "magnetic_order": "antiferromagnetic"}, "notes_on_the_results": {"notes": ["Part of Bi 6p lies far down, among the s bands, which pull its lower mark down to −14.3 eV, and can pull its centre too, which comes out at −5.49 eV, so neither is given as a value.", "The remaining notes are on the crystal's structure and ground state.", "The crystal's relaxation began in space group P-1 with 9 atoms in the primitive cell, and ended within 0.03 Å of the higher symmetry of space group C2/m.", "Each spin is spread over several atoms or lies between them. The spin density's absolute value adds up to 1.03 μB per formula unit, and the moments within atomic spheres, without their signs, to 0.78. The state that counts as parallel spins has a net moment of 1.00 μB per formula unit.", "In r²SCAN+rVV10, a gap as narrow as this crystal's is often half the real one, or less.", "By the formula's charges, its Bi has a partly filled s shell, so in the real crystal those ions may split into two valences, and have no moments. In our tests the lowest forms of BaBiO₃, SrBiO₃ and BiO₂ had two Bi sites and no moments."]}, "run_times": {"this_property": ["Our DFT code, r²SCAN+rVV10 single point with density of states (18 atoms, 75 k-points, 500-point k-mesh for the density of states, spin-polarised): 3.5 min on 16 vCPUs (Intel Xeon)."]}}